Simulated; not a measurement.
{"material": "amorphous SiO₂/largely crystalline HfO₂ with an oxide layer of 75% B and 25% P", "family": "dipole layers between amorphous silica and largely crystalline hafnia", "design": {"dopant": "P", "codopant": "B", "share": 75}, "added_cations_1e14_per_cm2": {"B": 5.44, "P": 1.81}, "method": "Learned potentials made this structure. NEP89 quenched the two films, and PET-MAD relaxed them, and then, with every mass set to 25 u, melted the middle of the stack at 5000 K, held it at 3200 K for 4.5 ps, cooled it to 1400 K in 9 ps and then to 100 K, and relaxed it. r²SCAN at 500 eV (PAW, Γ point, dipole correction) then relaxed it for up to 12 steps, towards 0.12 eV/Å. Atoms tagged 0 stayed where the potentials put them, and those tagged 2 moved as one body. The undoped stacks' and crystalline oxides' values were calculated beforehand in the DFT code, with the same PAW files. A threshold shift is the vacuum step of a blank, which is the same stack with a layer of HfO₂, less this stack's. In trials with P alone, no chain of bonds joined the silica to the hafnia in 3 of 16 cells. The shift of such a cell is that of two separate faces with the oxide between them, and not of a bonded gate stack.", "check_against_measurements": "This method missed its check: for six elements, differences between mean shifts were 0.32 V off, where 0.25 was allowed and predicting no change gives 0.44. That supports a large change's direction, and not its size. The other quantities are unchecked. No measured shift was compared for B. No measured shift was compared for P.", "limits": "There is no silicon channel, gate metal or fixed charge, and the layer was put at the interface by hand. The potentials have no explicit long-range electrostatics. PET-MAD's energies favour large dipoles more than r²SCAN's do, so it probably exaggerates differences between layers. The slab's free faces can set its gap. The melt's height is fixed by an assumed volume for each oxide, which the added thickness mostly repeats.", "note": "This is one small glass. Its step scatters from glass to glass by 0.6 to 1.2 V, depending on the layer, so only the mean of many is a prediction. A state's shares are as the DFT code divides it among the atoms, and another division would give other shares.", "zero_of_the_shifts": "The blank only adds HfO₂ to HfO₂, which should shift nothing, yet its vacuum step lies 0.26 ± 0.05 V from that of the stack with no layer, for an unknown cause. So the zero of these shifts is unsure by about that much, and those from the blank were mostly more negative than the measured ones.", "threshold_shift_of_all_cells_V": {"mean": -0.31, "standard_error": 0.099, "cells": 124, "mean_from_the_stack_with_no_layer": -0.061}, "r2SCAN": {"vacuum_step_hafnia_less_silica_eV": 1.008, "slab_gap_eV": 3.051, "highest_filled_state_shares": {"O": 0.95, "Si": 0.0, "Hf": 0.05, "B": 0.0, "P": 0.0}, "lowest_empty_state_shares": {"O": 0.65, "Si": 0.34, "Hf": 0.0, "B": 0.0, "P": 0.0}, "threshold_shift_V": -2.616, "largest_force_left_eV_per_angstrom": 0.089, "dopants": {"B": {"effective_coordination_number": 2.93, "oxygen_bond_angstrom": 1.369, "share_of_its_oxygens_on_Si": 0.18, "share_of_its_oxygens_on_Hf": 0.65}, "P": {"effective_coordination_number": 3.87, "oxygen_bond_angstrom": 1.533, "share_of_its_oxygens_on_Si": 0.12, "share_of_its_oxygens_on_Hf": 0.5}}, "Si_O_Si_bridges": 45, "oxygens_on_one_Si": 5, "O_O_bonds": 0}, "structure_from_the_learned_potentials": {"cell_angstrom": [10.5, 10.5, 29.0], "elements": "O O O Si O Si O Si O O O Si Si O Si O Si O O Si O O O Si Si O O O Si Si O Si O Si O Si O Si O Si O O Si O Si O O O O Si O O O O O O O O O O Si O Si O Si O O O O O Si O Hf Hf O Hf O O O O O O Hf O Hf Hf O Hf O Hf O O O O O Hf Hf Hf O O Hf O Hf O O O O Hf Hf O O O Hf O O O Hf O O Hf O O O Hf O O O O O O Hf O Hf O O O Hf O O Hf O O Hf O B B B O B O O O O P O O O O O O B O O O P B", "tags": "1110100110100011111010010000001110010101011001001011010100111100100011102221121221221211112211121112121211212121221211222122212121112122121212211111111111111111111111", "positions_angstrom": [[2.43, 5.812, 9.891], [4.166, 2.024, 11.975], [4.42, 0.453, 9.814], [3.048, 6.274, 8.489], [5.662, 5.943, 10.054], [3.704, 4.766, 6.024], [3.866, 1.414, 7.534], [4.515, 0.5, 11.428], [0.753, 8.935, 12.02], [5.513, 8.206, 5.409], [6.322, 5.43, 12.681], [8.765, 9.824, 6.342], [5.03, 0.634, 8.351], [2.208, 0.648, 5.585], [2.287, 9.05, 11.471], [6.017, 10.464, 11.714], [5.664, 7.283, 9.076], [8.397, 9.028, 11.539], [8.255, 1.8, 9.945], [8.962, 6.721, 6.533], [3.953, 4.806, 11.687], [8.94, 5.704, 7.813], [10.147, 10.12, 5.498], [2.758, 6.098, 11.412], [7.987, 1.631, 8.329], [7.657, 6.452, 5.563], [0.04, 3.918, 8.97], [5.44, 9.821, 7.46], [5.764, 9.775, 5.853], [8.961, 4.293, 8.609], [3.319, 10.129, 12.094], [6.768, 8.995, 11.542], [0.978, 1.425, 9.203], [3.611, 1.467, 5.934], [2.461, 5.691, 5.421], [5.643, 4.967, 11.322], [8.666, 0.412, 7.532], [9.646, 2.093, 12.549], [1.766, 6.825, 7.668], [0.961, 10.294, 9.124], [6.324, 6.992, 7.607], [8.233, 4.398, 10.049], [3.142, 3.226, 11.804], [6.371, 1.542, 8.401], [6.106, 6.777, 6.001], [9.785, 0.53, 12.356], [8.414, 3.063, 7.679], [5.112, 5.533, 5.598], [2.133, 9.496, 9.914], [1.471, 6.856, 6.059], [6.299, 8.412, 10.054], [10.092, 9.896, 9.889], [4.819, 0.511, 5.258], [2.191, 3.506, 13.098], [8.879, 8.308, 6.938], [6.1, 3.467, 10.92], [3.632, 4.993, 7.644], [3.628, 3.132, 5.612], [3.111, 7.628, 11.639], [0.07, 2.809, 11.41], [9.868, 9.672, 11.489], [6.416, 8.156, 12.857], [1.202, 9.896, 6.004], [1.726, 8.403, 5.524], [7.679, 3.063, 10.824], [1.096, 9.805, 7.608], [4.09, 7.516, 8.688], [7.354, 10.024, 5.525], [8.188, 2.766, 12.318], [2.332, 3.216, 10.419], [0.804, 2.847, 9.949], [10.402, 6.494, 5.791], [4.074, 9.334, 23.309], [9.33, 9.33, 23.321], [5.22, 0.582, 23.743], [2.98, 9.099, 19.601], [9.832, 5.483, 17.737], [0.294, 2.33, 21.924], [1.64, 7.48, 20.09], [5.546, 5.833, 21.924], [5.216, 4.084, 23.738], [1.896, 5.807, 18.061], [4.07, 5.831, 23.308], [8.076, 2.33, 21.738], [5.618, 2.83, 16.712], [1.411, 0.582, 22.206], [9.56, 0.667, 20.173], [8.157, 5.762, 16.73], [9.829, 2.639, 18.525], [3.159, 5.774, 19.673], [0.297, 9.331, 21.925], [8.072, 5.833, 21.737], [1.757, 0.613, 20.14], [0.323, 7.781, 16.231], [4.724, 5.881, 14.404], [1.406, 7.58, 22.202], [7.308, 8.506, 14.642], [3.277, 2.167, 19.554], [7.103, 3.987, 20.083], [2.78, 0.586, 23.681], [8.521, 9.41, 19.491], [10.473, 7.576, 23.736], [0.528, 7.423, 18.219], [5.216, 7.582, 23.739], [7.016, 6.227, 14.846], [4.115, 4.02, 19.517], [8.034, 0.582, 23.699], [0.412, 0.71, 18.607], [4.071, 2.331, 23.31], [4.246, 0.232, 19.756], [2.819, 5.828, 21.719], [9.351, 10.21, 17.867], [1.408, 4.08, 22.203], [2.825, 9.342, 21.721], [7.188, 3.373, 17.891], [5.551, 9.334, 21.929], [8.266, 2.216, 19.689], [4.167, 6.845, 16.572], [2.777, 4.083, 23.677], [9.328, 2.327, 23.32], [0.291, 5.828, 21.92], [6.91, 5.674, 18.274], [8.031, 7.582, 23.694], [6.662, 4.082, 22.22], [10.473, 4.078, 23.738], [10.035, 2.41, 14.106], [2.824, 2.329, 21.72], [1.513, 4.109, 20.06], [2.777, 7.584, 23.671], [6.912, 0.781, 19.813], [5.656, 10.372, 18.315], [0.666, 3.447, 16.091], [9.326, 5.828, 23.319], [6.63, 0.817, 16.758], [8.03, 4.081, 23.694], [8.08, 9.339, 21.738], [0.791, 4.025, 18.165], [10.478, 0.579, 23.741], [6.747, 8.867, 18.885], [6.666, 0.583, 22.223], [4.156, 7.471, 19.684], [5.55, 2.332, 21.93], [6.661, 7.583, 22.221], [8.451, 7.687, 16.386], [6.972, 4.445, 18.811], [9.666, 8.044, 15.645], [6.668, 0.916, 15.35], [9.317, 8.499, 14.417], [6.032, 5.853, 13.982], [8.831, 4.225, 15.427], [5.771, 8.659, 15.992], [4.054, 9.17, 17.601], [0.297, 4.746, 14.001], [4.254, 8.42, 16.215], [1.4, 9.332, 18.307], [3.342, 8.819, 15.148], [1.861, 2.222, 18.112], [9.489, 7.744, 19.36], [7.231, 10.487, 14.573], [6.061, 2.083, 14.922], [1.366, 4.611, 13.179], [4.532, 1.8, 17.904], [4.731, 4.564, 16.356], [1.564, 5.686, 12.376], [10.178, 3.689, 15.002], [4.523, 5.769, 15.794]]}, "structure_after_r2SCAN": {"cell_angstrom": [10.5, 10.5, 29.0], "elements": "O O O Si O Si O Si O O O Si Si O Si O Si O O Si O O O Si Si O O O Si Si O Si O Si O Si O Si O Si O O Si O Si O O O O Si O O O O O O O O O O Si O Si O Si O O O O O Si O Hf Hf O Hf O O O O O O Hf O Hf Hf O Hf O Hf O O O O O Hf Hf Hf O O Hf O Hf O O O O Hf Hf O O O Hf O O O Hf O O Hf O O O Hf O O O O O O Hf O Hf O O O Hf O O Hf O O Hf O B B B O B O O O O P O O O O O O B O O O P B", "tags": "1110100110100011111010010000001110010101011001001011010100111100100011102221121221221211112211121112121211212121221211222122212121112122121212211111111111111111111111", "positions_angstrom": [[2.426, 5.774, 9.871], [4.18, 1.953, 11.953], [4.449, 0.41, 9.816], [3.048, 6.274, 8.489], [5.623, 5.859, 9.97], [3.704, 4.766, 6.024], [3.866, 1.414, 7.534], [4.532, 0.42, 11.44], [0.746, 8.844, 11.991], [5.513, 8.206, 5.409], [6.349, 5.252, 12.553], [8.765, 9.824, 6.342], [5.03, 0.634, 8.351], [2.208, 0.648, 5.585], [2.286, 8.98, 11.471], [6.014, 10.34, 11.734], [5.654, 7.244, 9.075], [8.387, 8.877, 11.516], [8.28, 1.766, 9.925], [8.962, 6.721, 6.533], [3.94, 4.712, 11.607], [8.94, 5.704, 7.813], [10.147, 10.12, 5.498], [2.745, 6.021, 11.405], [7.987, 1.631, 8.329], [7.657, 6.452, 5.563], [0.04, 3.918, 8.97], [5.44, 9.821, 7.46], [5.764, 9.775, 5.853], [8.961, 4.293, 8.609], [3.318, 10.062, 12.085], [6.76, 8.87, 11.563], [0.895, 1.372, 9.205], [3.611, 1.467, 5.934], [2.461, 5.691, 5.421], [5.616, 4.853, 11.213], [8.666, 0.412, 7.532], [9.598, 1.98, 12.47], [1.766, 6.825, 7.668], [0.939, 10.241, 9.137], [6.324, 6.992, 7.607], [8.228, 4.367, 10.048], [3.138, 3.139, 11.784], [6.371, 1.542, 8.401], [6.106, 6.777, 6.001], [9.737, 0.429, 12.227], [8.414, 3.063, 7.679], [5.112, 5.533, 5.598], [2.131, 9.472, 9.919], [1.471, 6.856, 6.059], [6.296, 8.35, 10.045], [10.074, 9.743, 9.84], [4.819, 0.511, 5.258], [2.2, 3.41, 13.077], [8.879, 8.308, 6.938], [6.071, 3.364, 10.769], [3.632, 4.993, 7.644], [3.628, 3.132, 5.612], [3.1, 7.554, 11.616], [0.032, 2.757, 11.382], [9.846, 9.533, 11.446], [6.394, 7.945, 12.802], [1.202, 9.896, 6.004], [1.726, 8.403, 5.524], [7.662, 3.017, 10.793], [1.096, 9.805, 7.608], [4.09, 7.516, 8.688], [7.354, 10.024, 5.525], [8.145, 2.685, 12.282], [2.316, 3.127, 10.4], [0.775, 2.808, 9.938], [10.402, 6.494, 5.791], [3.958, 8.792, 23.134], [9.214, 8.787, 23.146], [5.104, 0.039, 23.568], [2.857, 8.596, 19.436], [9.684, 5.007, 17.688], [0.178, 1.787, 21.75], [1.528, 6.948, 19.913], [5.43, 5.291, 21.749], [5.1, 3.541, 23.563], [1.784, 5.28, 17.912], [3.954, 5.288, 23.134], [7.96, 1.787, 21.563], [5.462, 2.387, 16.552], [1.296, 0.039, 22.032], [9.438, 0.149, 19.998], [8.03, 5.358, 16.71], [9.679, 2.143, 18.336], [3.061, 5.257, 19.51], [0.181, 8.788, 21.751], [7.956, 5.29, 21.562], [1.647, 0.087, 19.951], [0.31, 7.208, 16.079], [4.658, 5.466, 14.213], [1.29, 7.037, 22.028], [7.305, 8.157, 14.613], [3.151, 1.64, 19.375], [6.963, 3.44, 19.913], [2.664, 0.043, 23.507], [8.369, 8.91, 19.322], [10.358, 7.033, 23.561], [0.407, 6.894, 18.114], [5.1, 7.039, 23.565], [6.909, 5.906, 14.785], [4.005, 3.492, 19.307], [7.918, 0.039, 23.525], [0.279, 0.189, 18.434], [3.955, 1.788, 23.136], [4.142, -0.28, 19.55], [2.703, 5.285, 21.545], [9.203, 9.711, 17.688], [1.292, 3.537, 22.029], [2.709, 8.8, 21.546], [7.037, 3.015, 17.658], [5.436, 8.792, 21.754], [8.14, 1.691, 19.52], [4.115, 6.435, 16.37], [2.661, 3.54, 23.502], [9.212, 1.784, 23.146], [0.175, 5.286, 21.746], [6.765, 5.26, 18.243], [7.915, 7.039, 23.519], [6.546, 3.539, 22.045], [10.357, 3.536, 23.564], [10.04, 2.208, 14.007], [2.708, 1.786, 21.545], [1.418, 3.572, 19.905], [2.661, 7.041, 23.497], [6.788, 0.268, 19.588], [5.541, 9.879, 18.084], [0.68, 3.219, 15.947], [9.21, 5.285, 23.145], [6.57, 0.452, 16.625], [7.914, 3.538, 23.519], [7.964, 8.796, 21.564], [0.662, 3.518, 18.059], [10.362, 0.036, 23.566], [6.608, 8.369, 18.662], [6.55, 0.04, 22.049], [4.03, 6.967, 19.468], [5.434, 1.789, 21.755], [6.545, 7.04, 22.046], [8.437, 7.254, 16.294], [6.826, 3.987, 18.68], [9.664, 7.553, 15.527], [6.647, 0.551, 15.224], [9.302, 8.072, 14.321], [5.981, 5.545, 13.872], [8.789, 3.947, 15.317], [5.708, 8.335, 15.915], [3.865, 8.727, 17.38], [0.233, 4.571, 13.908], [4.181, 8.003, 16.024], [1.256, 8.81, 18.152], [3.369, 8.36, 14.86], [1.712, 1.714, 17.938], [9.354, 7.257, 19.225], [7.293, 10.129, 14.49], [5.994, 1.668, 14.751], [1.343, 4.49, 13.141], [4.367, 1.301, 17.676], [4.58, 4.127, 16.147], [1.554, 5.572, 12.343], [10.157, 3.483, 14.907], [4.426, 5.341, 15.602]]}, "run_times": ["melt and quench of 2 cells with the learned potential PET-MAD, 64 runs (166 atoms): 1,981 to 5,864 s each on 4 vCPUs (AMD EPYC, Intel Xeon).", "r²SCAN relaxation, 127 runs (166 atoms): 99 to 917 s each on 16 vCPUs (AMD EPYC, Intel Xeon).", "HSE06 single point, 4 runs (166 atoms): 399 to 1,049 s each on 16 vCPUs (AMD EPYC, Intel Xeon)."]}